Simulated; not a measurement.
{"material": "amorphous SiO₂/largely crystalline HfO₂ with an oxide layer of 50% Be and 50% Cs", "family": "dipole layers between amorphous silica and largely crystalline hafnia", "design": {"dopant": "Cs", "codopant": "Be", "share": 50}, "added_cations_1e14_per_cm2": {"Be": 3.63, "Cs": 3.63}, "method": "Learned potentials made this structure. NEP89 quenched the two films, and PET-MAD relaxed them, and then, with every mass set to 25 u, melted the middle of the stack at 5000 K, held it at 3200 K for 4.5 ps, cooled it to 1400 K in 9 ps and then to 100 K, and relaxed it. r²SCAN at 500 eV (PAW, Γ point, dipole correction) then relaxed it for up to 12 steps, towards 0.12 eV/Å. Atoms tagged 0 stayed where the potentials put them, and those tagged 2 moved as one body. The undoped stacks' and crystalline oxides' values were calculated beforehand in the DFT code, with the same PAW files. A threshold shift is the vacuum step of a blank, which is the same stack with a layer of HfO₂, less this stack's.", "check_against_measurements": "This method missed its check: for six elements, differences between mean shifts were 0.32 V off, where 0.25 was allowed and predicting no change gives 0.44. That supports a large change's direction, and not its size. The other quantities are unchecked. No measured shift was compared for Be. No measured shift was compared for Cs.", "limits": "There is no silicon channel, gate metal or fixed charge, and the layer was put at the interface by hand. The potentials have no explicit long-range electrostatics. PET-MAD's energies favour large dipoles more than r²SCAN's do, so it probably exaggerates differences between layers. The slab's free faces can set its gap. The melt's height is fixed by an assumed volume for each oxide, which the added thickness mostly repeats.", "note": "This is one small glass. Its step scatters from glass to glass by 0.6 to 1.2 V, depending on the layer, so only the mean of many is a prediction. A state's shares are as the DFT code divides it among the atoms, and another division would give other shares.", "zero_of_the_shifts": "The blank only adds HfO₂ to HfO₂, which should shift nothing, yet its vacuum step lies 0.26 ± 0.05 V from that of the stack with no layer, for an unknown cause. So the zero of these shifts is unsure by about that much, and those from the blank were mostly more negative than the measured ones.", "threshold_shift_of_all_cells_V": {"mean": -1.373, "standard_error": 0.101, "cells": 124, "mean_from_the_stack_with_no_layer": -1.105}, "left_out_of_the_mean_because": "the gap was under 0.2 eV", "r2SCAN": {"vacuum_step_hafnia_less_silica_eV": -0.691, "slab_gap_eV": 0.172, "highest_filled_state_shares": {"O": 0.95, "Si": 0.0, "Hf": 0.05, "Be": 0.0, "Cs": 0.0}, "lowest_empty_state_shares": {"O": 0.95, "Si": 0.0, "Hf": 0.02, "Be": 0.03, "Cs": 0.0}, "threshold_shift_V": -0.698, "largest_force_left_eV_per_angstrom": 0.595, "dopants": {"Be": {"effective_coordination_number": 2.96, "oxygen_bond_angstrom": 1.531, "share_of_its_oxygens_on_Si": 0.3, "share_of_its_oxygens_on_Hf": 0.6}, "Cs": {"effective_coordination_number": 7.38, "oxygen_bond_angstrom": 3.143, "share_of_its_oxygens_on_Si": 0.59, "share_of_its_oxygens_on_Hf": 0.38}}, "Si_O_Si_bridges": 46, "oxygens_on_one_Si": 3, "O_O_bonds": 0}, "structure_from_the_learned_potentials": {"cell_angstrom": [10.5, 10.5, 29.0], "elements": "O O O Si O O Si Si O O O O O O Si O O Si Si O O O Si O O Si Si Si Si O O O Si Si O O O O O O O O O Si O Si O O O O O O Si Si Si O Si O Si O Si O O Si O Si Si O O O O O O O Hf O O O Hf O O O Hf O O O O Hf Hf Hf O Hf Hf Hf O Hf Hf O Hf O Hf Hf O O O Hf Hf O O O O O Hf O O O Hf O O O Hf Hf O Hf O Hf Hf O O O O O O O O O Hf O O O O O O O O Be Cs Cs O O Cs Be Be O O Cs O Be", "tags": "00101011101100111000011000001111010101111000110011001100011111110000110021212221121112122211212111211121221221111212221222212111111222112222121211111111111111", "positions_angstrom": [[1.993, 1.491, 8.842], [4.124, 2.274, 7.445], [2.371, 9.291, 11.924], [9.264, 4.665, 5.921], [8.704, 0.049, 10.487], [5.684, 2.677, 5.414], [5.512, 10.249, 9.291], [3.782, 3.966, 11.253], [8.321, 0.314, 13.008], [8.797, 4.752, 7.476], [7.629, 8.505, 11.862], [0.93, 5.791, 9.73], [2.145, 7.383, 7.906], [10.11, 0.345, 8.598], [6.509, 5.571, 10.759], [10.209, 9.232, 12.194], [3.504, 3.399, 9.764], [0.971, 0.713, 7.835], [4.201, 2.12, 5.84], [4.209, 0.537, 5.478], [8.827, 8.846, 5.931], [3.933, 2.815, 12.365], [8.326, 0.814, 9.082], [0.707, 1.694, 6.552], [6.186, 9.282, 5.91], [2.077, 8.446, 6.673], [9.853, 7.606, 6.241], [4.667, 9.713, 6.298], [4.613, 1.834, 13.503], [4.949, 8.457, 12.004], [7.697, 5.282, 11.791], [6.933, 4.837, 9.326], [0.854, 7.152, 8.87], [8.861, 4.514, 12.634], [7.365, 2.613, 7.545], [5.086, 4.91, 11.216], [4.688, 10.034, 7.887], [4.3, 10.476, 10.419], [1.106, 6.963, 12.139], [0.825, 8.361, 9.961], [4.091, 0.318, 13.058], [10.065, 7.369, 7.867], [2.804, 2.816, 5.267], [7.881, 3.848, 8.462], [6.203, 1.853, 13.298], [7.803, 1.798, 13.531], [1.689, 9.894, 7.277], [1.978, 3.761, 7.544], [10.269, 4.659, 11.761], [6.578, 0.942, 9.505], [3.549, 8.567, 5.997], [7.71, 10.076, 7.934], [3.956, 9.761, 11.826], [1.039, 5.538, 11.343], [2.926, 2.761, 8.412], [8.186, 3.61, 5.248], [1.425, 3.113, 6.158], [6.108, 8.764, 9.685], [8.674, 9.758, 11.844], [1.28, 6.476, 18.175], [6.267, 7.982, 11.082], [8.466, 2.934, 12.568], [4.146, 2.17, 14.986], [1.003, 8.484, 11.557], [9.304, 6.249, 5.504], [7.235, 2.443, 5.922], [7.643, 9.903, 6.323], [7.726, 0.898, 5.632], [8.669, 2.584, 9.365], [2.431, 4.781, 11.68], [0.268, 4.088, 5.588], [0.856, 7.983, 5.689], [8.309, 4.792, 23.7], [9.426, 8.252, 20.091], [1.765, 3.04, 23.324], [6.361, 3.013, 18.168], [8.307, 1.293, 23.695], [0.294, 10.041, 21.938], [9.68, 8.29, 22.225], [1.647, 1.294, 19.831], [6.576, 10.015, 18.054], [0.292, 3.042, 21.936], [5.389, 8.322, 18.564], [9.32, 9.982, 18.174], [9.425, 4.852, 20.082], [3.016, 10.047, 21.74], [4.185, 8.318, 20.161], [1.766, 10.04, 23.326], [1.766, 6.539, 23.319], [7.016, 6.54, 23.327], [1.343, 10.038, 18.085], [2.742, 2.959, 19.475], [4.432, 8.292, 22.222], [2.714, 10.038, 19.603], [3.06, 8.292, 23.692], [8.022, 10.05, 19.647], [8.017, 6.568, 19.594], [6.88, 8.297, 19.949], [7.012, 3.04, 23.324], [10.426, 1.118, 16.336], [7.909, 3.058, 19.608], [0.145, 4.696, 18.39], [0.617, 1.291, 23.752], [6.566, 6.685, 17.99], [3.06, 4.79, 23.69], [9.68, 1.29, 22.224], [0.089, 1.294, 18.269], [5.869, 8.294, 23.752], [5.542, 3.039, 21.934], [4.1, 9.954, 18.11], [9.26, 3.051, 18.169], [4.618, 4.458, 16.484], [5.409, 1.205, 18.484], [3.018, 6.542, 21.736], [4.062, 6.727, 18.114], [5.544, 6.542, 21.937], [4.427, 1.29, 22.224], [0.619, 4.793, 23.75], [9.256, 6.572, 18.022], [8.268, 10.041, 21.741], [7.015, 10.041, 23.324], [9.678, 4.791, 22.225], [8.31, 8.29, 23.698], [5.423, 4.977, 18.208], [0.619, 8.288, 23.75], [2.698, 6.493, 19.598], [0.188, 8.358, 18.35], [6.874, 1.263, 19.918], [0.033, 7.969, 16.347], [1.293, 3.049, 18.021], [6.921, 4.864, 19.768], [8.266, 6.541, 21.742], [0.294, 6.54, 21.93], [5.868, 4.79, 23.749], [9.387, 1.264, 20.088], [4.191, 1.293, 20.094], [4.431, 4.79, 22.22], [5.866, 1.29, 23.75], [3.013, 3.036, 21.737], [3.058, 1.292, 23.7], [4.18, 4.686, 19.848], [8.264, 3.044, 21.74], [1.668, 4.697, 19.864], [5.546, 10.042, 21.931], [8.241, 1.869, 15.045], [9.776, 2.054, 15.354], [2.126, 10.216, 15.362], [2.57, 6.031, 15.268], [0.059, 3.091, 14.567], [1.683, 8.285, 19.864], [8.118, 9.299, 15.582], [10.004, 4.418, 15.005], [4.178, 3.016, 16.316], [3.844, 2.364, 17.742], [10.392, 5.143, 16.308], [0.693, 1.805, 11.699], [9.041, 5.185, 14.054], [9.973, 6.586, 16.589]]}, "structure_after_r2SCAN": {"cell_angstrom": [10.5, 10.5, 29.0], "elements": "O O O Si O O Si Si O O O O O O Si O O Si Si O O O Si O O Si Si Si Si O O O Si Si O O O O O O O O O Si O Si O O O O O O Si Si Si O Si O Si O Si O O Si O Si Si O O O O O O O Hf O O O Hf O O O Hf O O O O Hf Hf Hf O Hf Hf Hf O Hf Hf O Hf O Hf Hf O O O Hf Hf O O O O O Hf O O O Hf O O O Hf Hf O Hf O Hf Hf O O O O O O O O O Hf O O O O O O O O Be Cs Cs O O Cs Be Be O O Cs O Be", "tags": "00101011101100111000011000001111010101111000110011001100011111110000110021212221121112122211212111211121221221111212221222212111111222112222121211111111111111", "positions_angstrom": [[1.993, 1.491, 8.842], [4.124, 2.274, 7.445], [2.415, 9.118, 11.961], [9.264, 4.665, 5.921], [8.72, 0.04, 10.52], [5.684, 2.677, 5.414], [5.528, 10.166, 9.281], [3.771, 3.935, 11.235], [8.252, 0.115, 13.06], [8.797, 4.752, 7.476], [7.7, 8.383, 11.783], [0.894, 5.773, 9.717], [2.145, 7.383, 7.906], [10.11, 0.345, 8.598], [6.547, 5.471, 10.852], [10.232, 9.18, 12.212], [3.533, 3.439, 9.725], [0.971, 0.713, 7.835], [4.201, 2.12, 5.84], [4.209, 0.537, 5.478], [8.827, 8.846, 5.931], [3.833, 2.699, 12.265], [8.327, 0.794, 9.093], [0.707, 1.694, 6.552], [6.186, 9.282, 5.91], [2.077, 8.446, 6.673], [9.853, 7.606, 6.241], [4.667, 9.713, 6.298], [4.621, 1.75, 13.348], [5.01, 8.344, 11.996], [7.694, 5.082, 11.932], [6.973, 4.816, 9.391], [0.854, 7.152, 8.87], [8.918, 4.282, 12.652], [7.365, 2.613, 7.545], [5.1, 4.849, 11.296], [4.688, 10.034, 7.887], [4.29, 10.33, 10.394], [1.004, 6.866, 12.145], [0.837, 8.34, 9.981], [4.14, 0.202, 13.004], [10.065, 7.369, 7.867], [2.804, 2.816, 5.267], [7.881, 3.848, 8.462], [6.182, 1.813, 12.985], [7.695, 1.607, 13.471], [1.689, 9.894, 7.277], [1.978, 3.761, 7.544], [10.273, 4.508, 11.722], [6.579, 0.866, 9.54], [3.549, 8.567, 5.997], [7.71, 10.076, 7.934], [3.986, 9.62, 11.8], [1.005, 5.46, 11.313], [2.926, 2.761, 8.412], [8.186, 3.61, 5.248], [1.425, 3.113, 6.158], [6.121, 8.661, 9.651], [8.693, 9.672, 11.826], [1.639, 6.404, 17.966], [6.312, 7.873, 11.044], [8.573, 2.69, 12.631], [4.237, 2.114, 14.839], [1.005, 8.391, 11.576], [9.304, 6.249, 5.504], [7.235, 2.443, 5.922], [7.643, 9.903, 6.323], [7.726, 0.898, 5.632], [8.643, 2.561, 9.379], [2.427, 4.761, 11.658], [0.268, 4.088, 5.588], [0.856, 7.983, 5.689], [8.672, 4.713, 23.478], [9.774, 8.246, 19.777], [2.128, 2.96, 23.102], [6.721, 2.946, 17.948], [8.67, 1.213, 23.474], [0.656, 9.961, 21.717], [10.043, 8.21, 22.003], [2.003, 1.226, 19.699], [6.953, 9.92, 17.815], [0.654, 2.962, 21.715], [5.744, 8.247, 18.348], [9.684, 10.004, 17.821], [9.757, 4.781, 19.86], [3.379, 9.968, 21.519], [4.526, 8.231, 19.923], [2.128, 9.961, 23.104], [2.129, 6.459, 23.098], [7.379, 6.46, 23.106], [1.679, 10.035, 17.878], [3.138, 2.894, 19.315], [4.794, 8.213, 22.0], [3.098, 9.969, 19.401], [3.423, 8.213, 23.47], [8.367, 9.965, 19.404], [8.376, 6.496, 19.364], [7.232, 8.221, 19.72], [7.375, 2.96, 23.103], [10.278, 1.022, 16.27], [8.226, 3.008, 19.414], [0.522, 4.614, 18.246], [0.98, 1.212, 23.53], [6.939, 6.62, 17.726], [3.423, 4.71, 23.469], [10.042, 1.211, 22.003], [0.48, 1.257, 18.274], [6.231, 8.214, 23.531], [5.904, 2.96, 21.712], [4.459, 9.87, 17.887], [9.604, 2.973, 17.978], [4.959, 4.375, 16.246], [5.776, 1.118, 18.247], [3.381, 6.462, 21.514], [4.426, 6.649, 17.888], [5.907, 6.462, 21.716], [4.79, 1.21, 22.003], [0.982, 4.714, 23.528], [9.642, 6.466, 17.784], [8.63, 9.961, 21.519], [7.378, 9.961, 23.103], [10.04, 4.711, 22.003], [8.673, 8.211, 23.476], [5.774, 4.909, 17.965], [0.982, 8.208, 23.529], [3.08, 6.43, 19.396], [0.577, 8.293, 18.129], [7.237, 1.174, 19.673], [0.453, 7.86, 16.107], [1.646, 2.943, 17.855], [7.255, 4.819, 19.532], [8.629, 6.461, 21.52], [0.657, 6.46, 21.709], [6.23, 4.711, 23.527], [9.743, 1.166, 19.884], [4.556, 1.207, 19.858], [4.794, 4.711, 21.998], [6.228, 1.21, 23.529], [3.376, 2.956, 21.516], [3.421, 1.212, 23.478], [4.532, 4.61, 19.606], [8.626, 2.964, 21.519], [2.024, 4.63, 19.675], [5.909, 9.962, 21.71], [7.811, 1.661, 15.06], [9.183, 1.831, 15.609], [2.116, 10.276, 15.114], [3.045, 6.145, 15.082], [-0.161, 2.572, 14.97], [2.04, 8.225, 19.607], [8.25, 8.626, 15.344], [10.185, 4.119, 15.15], [4.449, 2.952, 16.138], [4.194, 2.303, 17.561], [10.865, 4.986, 16.13], [0.711, 1.649, 11.496], [9.245, 4.778, 14.118], [10.493, 6.453, 16.436]]}, "run_times": ["melt and quench of 2 cells with the learned potential PET-MAD, 64 runs (158 atoms): 2,095 to 4,221 s each on 4 vCPUs (AMD EPYC, Intel Xeon).", "r²SCAN relaxation, 125 runs (158 atoms): 93 to 1,151 s each on 16 vCPUs (AMD EPYC, Intel Xeon).", "HSE06 single point, 4 runs (158 atoms): 336 to 896 s each on 16 vCPUs (AMD EPYC, Intel Xeon)."]}